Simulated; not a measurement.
{"property": "binding energies and charge levels of a defect pair", "host": "zinc-blende GaAs", "formula": "GaAs", "space_group": "F-43m", "defect": "B on a site of Ga next to an interstitial Li", "symbol": "B_Ga–Li_i", "method": "The defects' values and the gaps are calculated by DFT, and not measured. The main ones are the hybrid HSE06's, with r²SCAN's beside them where those were obtained. The program is the DFT code, a plane-wave PAW code, at 420 eV, with one mean-value k-point in each supercell. In every functional the cell is held at r²SCAN's lattice, and the host's sites and the distances between them are r²SCAN's. At each charge r²SCAN relaxed many starts in the small cell (sites, bonds made or broken, spins and random moves), and the best of those in the main cell. HSE06 then relaxed the best few at the charges that might be stable, with further starts where a carrier might settle on one atom. In the main cell the lowest states' energies add r²SCAN's change from that k-point to a 2×2×2 mesh. Charged cells have Kumagai and Oba's correction (Phys. Rev. B 89, 195205), by our own code, with the static permittivity. Band edges are the perfect crystal's in the same functional, a hybrid's from a coarse mesh plus r²SCAN's change to a fine one, and they aren't shifted to the measured gap. As a check of the size, r²SCAN's lowest structures were relaxed again in the large cell. There is no spin–orbit coupling, dispersion term or vibrational energy. Each run's spin is collinear and fixed. Open shells with no net spin were tried only on dangling bonds in a covalent crystal, or where some moments had turned over by themselves. Holes on separate anions were mostly tried only with parallel spins, so their net spin is undecided.", "known_error": "Against 60 measured levels of pairs, most of them in Si and none a deep one in an oxide, this method's HSE06 missed by 0.09 eV on average and by at most 0.42, so close levels or spins may be in the wrong order, and 14 of the 60 came out metastable or at or beyond a band's edge. Against 18 measured binding energies HSE06 missed by 0.21 eV on average and by at most 0.74, nearly always binding too strongly. Other functionals' values weren't checked against measurements. Levels in wide-gap oxides and nitrides are probably less sure, since they move with the share of exact exchange. The large cell moved about 95% of r²SCAN's levels and bindings by 0.09 eV or less, though it tends to move a layered host's further. Searching 61 defects again, with three times the random moves, found a lower state in HSE06 for 5 of them, by 0.2 to 0.5 eV, and at 7 of 183 stable charges.", "definitions": "The two parts are nearest neighbours of their kinds of site, and an interstitial lies beside its partner or on an atom beside it. A binding energy is the separate parts' energy less the pair's, so it's positive where they attract. At a fixed charge the parts share it in the cheapest way that their counted states allow, which may leave a hole (h⁺) or an electron (e⁻) to the crystal. At a given Fermi level each has its own stable charge, and electrons come and go at that level. A neutral defect is the lowest of its neutral state and its charged ones with their carriers given to the crystal, at the band's edge or self-trapped. Each charge has the lowest sites, shape and spin that were found for it, so a level may join states on unlike sites. Levels are thermodynamic. Stable charges, structures and unlabelled values are HSE06's. A level at or just beyond an edge is of a localised state, and may lie inside the real gap, above all where HSE06's is too narrow. Another functional's values are for the same charges, from its own valence band, and may lie outside its own gap. They're left out where no such state was obtained in it, or its lowest isn't counted. A state isn't counted if a carrier has over 30% of its weight spread on the far half of the atoms, so shallow, hydrogen-like levels are missing, and such a donor or acceptor shows as charged across the gap. Nor is one in which the host breaks down at an extreme charge, by joining its anions with more holes than the parts bring or by further atoms leaving their sites, though most that have a milder charge's shape do count, as do most pairs with v_O at +2. Such states weren't searched in full. A state's energy is its cell's less the perfect cell's, with its electrons exchanged at the valence band's top and no reservoir for its atoms. Its nearest atoms are in Å from its middle. An atom's moment is the spin in its share of the cell, which can be a neighbour's dangling bond's. A small v is a vacancy.", "notes_with_values_in_HSE06_unless_they_name_another_method": [], "band_gap_eV": {"HSE06": 1.35, "r2SCAN": 0.96}, "binding_energies": {"at_fixed_charge": [{"reaction": "B_Ga(0) + Li_i(+1) → B_Ga–Li_i(+1)", "binding_eV": {"HSE06": -0.1, "r2SCAN": -0.09, "r2SCAN_in_the_large_cell": -0.1}}], "by_fermi_level_in_HSE06": [{"fermi_level": "the valence band's top", "reaction": "B_Ga(0) + Li_i(+1) → B_Ga–Li_i(+1)", "binding_eV": {"HSE06": -0.1}}, {"fermi_level": "mid-gap", "reaction": "B_Ga(0) + Li_i(+1) → B_Ga–Li_i(+1)", "binding_eV": {"HSE06": -0.1}}, {"fermi_level": "the conduction band's bottom", "reaction": "B_Ga(0) + Li_i(+1) → B_Ga–Li_i(+1)", "binding_eV": {"HSE06": -0.1}}], "between_neutral_defects_in_HSE06": {"binding_eV": {"HSE06": -0.1}, "with_their_carriers_in_the_crystal": ["B_Ga–Li_i(+1)", "Li_i(+1)"]}}, "stable_charges_in_HSE06": [1], "charge_transition_levels": [], "parts_alone": {"B_Ga": {"stable_charges_in_HSE06": [0], "charge_transition_levels": []}, "Li_i": {"stable_charges_in_HSE06": [1], "charge_transition_levels": []}}, "states": [{"method": "HSE06, with r²SCAN's change to the finer mesh in its energy", "charge": 1, "stable_for_fermi_levels_eV": [0.0, 1.35], "net_spin_μB": 0, "structure": "One B lies on a 4-fold site of Ga, with 4 As at 2.15 to 2.19 Å. One Li lies between the sites, with 4 As at 2.46 to 2.48 Å, 5 Ga at 2.83 to 2.84 Å and 1 B at 2.91 Å. Those two atoms are 2.91 Å apart.", "energy_eV": {"HSE06": 3423.387}, "of_which_Kumagai_Oba_correction_eV": 0.073, "nearest_atoms": ["B 0.00 -1.46 0.00", "Li 0.00 1.46 0.00", "As 1.25 -2.69 -1.25", "As -1.25 -2.69 1.25", "As 1.28 -0.23 1.28", "As -1.28 -0.23 -1.28", "As 1.44 2.83 -1.44", "As -1.44 2.83 1.44", "Ga 0.00 4.29 0.00", "Ga 0.01 1.33 -2.83", "Ga -2.83 1.33 0.01", "Ga 2.83 1.33 -0.01", "Ga -0.01 1.33 2.83"], "next_state_found": {"method": "HSE06, with r²SCAN's change to the finer mesh in its energy", "higher_by_eV": {"HSE06": 0.06}, "net_spin_μB": 0, "structure": "One Li lies between the sites, with 1 B at 2.37 Å, 3 Ga at 2.56 Å and 6 As at 2.65 to 2.88 Å. One B lies on a 4-fold site of Ga, with 4 As at 2.14 to 2.20 Å and 1 Li at 2.37 Å. Those two atoms are 2.37 Å apart."}}, {"method": "HSE06, with r²SCAN's change to the finer mesh in its energy", "charge": 0, "stable_for_fermi_levels_eV": null, "net_spin_μB": 1, "structure": "One Li lies between the sites, with 1 B at 2.36 Å, 5 As at 2.44 to 3.02 Å and 3 Ga at 2.67 to 2.71 Å. One B lies 0.70 Å from a 4-fold site of Ga, with 3 As at 2.05 to 2.08 Å and 1 Li at 2.36 Å. Those two atoms are 2.36 Å apart. Its largest moments, in μB, are 0.51 on B.", "energy_eV": {"HSE06": 3425.357}, "of_which_Kumagai_Oba_correction_eV": 0}], "search": {"charges_tried": [-1, 0, 1, 2, 3], "r2SCAN_relaxations_in_the_small_cell": 206, "r2SCAN_relaxations_in_the_main_cell": 16, "HSE06_relaxations": 3}, "host_crystal": {"lattice": "relaxed in r²SCAN", "primitive_cell_Å": ["2.8335 -2.8335 0.0000", "-2.8335 0.0000 -2.8333", "2.8335 2.8335 0.0000"], "atoms_Å": ["Ga 0.0000 0.0000 0.0000", "As 1.4167 -1.4167 -1.4167"], "static_permittivity_in_r2SCAN_xx_yy_zz": [13.6, 13.6, 13.6], "supercells": {"small": {"atoms": 64, "nearest_image_Å": 11.3}, "main": {"atoms": 216, "nearest_image_Å": 17.0, "matrix": [[3, 6, 3], [3, 0, 3], [3, 0, -3]], "k_point": [0.23, -0.23, -0.25]}, "large": {"atoms": 440, "nearest_image_Å": 23.7}}}, "run_times": ["search of many r²SCAN relaxations, four at a time, in the small cell, 8 runs (64 to 65 atoms): 1,147 to 2,097 s each on 16 vCPUs (AMD EPYC).", "r²SCAN relaxation, in the main cell: 72 s on 32 vCPUs (AMD EPYC).", "r²SCAN relaxation, in the main cell, 16 runs: 6 to 12 s each on one H100.", "HSE06 band edges, in the primitive cell (2 atoms): 15 s on 32 vCPUs (AMD EPYC).", "r²SCAN band edges, in the primitive cell, 2 runs (2 atoms): 6 to 25 s each on 32 vCPUs (AMD EPYC).", "HSE06 relaxation, in the main cell, 4 runs: 16 to 45 s each on one H100.", "r²SCAN single point, in the main cell on 2×2×2 k-points: 273 s on 32 vCPUs (AMD EPYC).", "r²SCAN single point, in the main cell on 2×2×2 k-points, 10 runs: 11 to 21 s each on one H100.", "r²SCAN single point, in the main cell, 3 runs: 5 to 8 s each on one H100.", "r²SCAN relaxation, in the large cell, 2 runs: 14 to 17 s each on one H100."]}